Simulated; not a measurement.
{"formula": "Ba3Zr2O7", "space_group": "I4/mmm", "property": "point defect", "of": {"defect": "interstitial Ba"}, "method": {"name": "HSE06 supercell at one k-point, with the atoms held where r²SCAN left them after a search in PBEsol, and corrected for its size", "program": "VASP 6.6.1, with our DFT code for the band gap and the permittivities, and pydefect 0.10.1 for the correction", "known_error": "This sort of defect wasn't checked systematically, but donors' levels deeper than 0.1 eV were 0.3 eV from measured ones on average, and anion vacancies' 0.5 eV."}, "notes": ["Charges from +2 to 0 were calculated, in a supercell of 108 atoms whose images lie 12.6 Å apart. There, at one mean-value k-point, away from Γ, VASP relaxed six defect structures with PBEsol, and then, with r²SCAN, the best at each charge that the defect held. A relaxation stops, often at its first step in the second functional, once it is predicted to gain under 4 meV more in the first or 8 meV in the second, and that gain is counted. One that runs out of steps may have up to 50 meV left. The size correction (after Kumagai and Oba) uses a static permittivity of 24 to 45 by axis.", "Only its likeliest places were calculated, so a lower one may have been missed. Only the nearest neighbours are listed, so longer bonds may be left out.", "The remaining notes are on the crystal's structure and ground state.", "The gap in r²SCAN is typically 20 to 30% too narrow, by our tests."], "caution": "Some of these results are doubtful; see the notes after them.", "values": {"host_band_gap_eV": 4.68, "stable_charges": [2, 1, 0], "further_charges_may_be_stable": true, "transition_levels": [{"charges": "+2/+1", "above_valence_band_eV": null, "below_conduction_band_eV": null}, {"charges": "+1/0", "above_valence_band_eV": null, "below_conduction_band_eV": null}]}, "structure": {"cell": {"a": 4.204, "c": 21.853}, "sites": [["Ba", "2a", 0, 0, 0], ["Ba", "4e", 0, 0, 0.186], ["Zr", "4e", 0, 0, 0.4027], ["O", "2b", 0, 0, 0.5], ["O", "4e", 0, 0, 0.307], ["O", "8g", 0, 0.5, 0.0962]], "relaxed_in": "r²SCAN", "starting_structure": "a calculated one from the Materials Project"}, "ground_state": {"method": "r²SCAN", "program": "our DFT code", "energy_above_hull_meV_per_atom": 0, "magnetic_order": "none"}, "notes_on_the_results": {"notes": ["VASP then ran HSE06 on three of the defect's structures and on the perfect cell, with the atoms held. Those are the states that were stable in r²SCAN or might become so, and the hybrid hasn't tested any other charge. The valence-band top is the perfect cell's highest level, moved by r²SCAN's step from its k-point to the true top, and the gap of 4.7 eV is HSE06's by our DFT code.", "A carrier is widely spread in the hybrid. In so small a cell its exchange with itself and the size correction then make its level too deep, so that isn't settled.", "As the Fermi level rises through the gap, the defect's charge goes from +2 to +1, then 0. (+2/+1) isn't settled, and came out 4.57 eV above the valence-band top and 0.11 eV below the conduction-band bottom. (+1/0) isn't settled, and came out 4.63 eV above the valence-band top and 0.05 eV below the conduction-band bottom. No negative state was found to be stable in the gap.", "Counting from the valence-band top, the study from r²SCAN's energies, in the same gap, has (+2/+1) not settled; (+1/0) not settled. Not all of that study's levels are settled.", "At a charge of +2, it has 6 O at 2.58 to 2.94 Å and 4 Ba at 3.02 to 3.05 Å. At a charge of +1, with one unpaired electron, it has 6 O at 2.62 to 2.93 Å and 4 Ba at 3.04 Å. At a charge of 0, it has 6 O at 2.68 to 2.89 Å and 4 Ba at 3.04 Å.", "At a charge of +1 and 0 a carrier has a wide orbital, which in so small a cell gains up to 0.08 eV too much by exchange with itself, so it may be bound that much less. At a charge of +1 the structure wasn't relaxed in the hybrid, and may spread the electron too far in so polar a crystal, so its level may be deeper.", "No run was made at a negative charge, since the search stops where PBEsol shows no level of the defect's own for more electrons, so such a state isn't ruled out.", "HSE06 often makes so wide a gap too narrow, by a few tenths of an eV or, in the widest, by over 2 eV, so levels may lie further from one edge or both than is given, and one just inside the true gap may be missed."]}, "run_times": {"this_property": ["Our DFT code, r²SCAN single point (12 atoms, 64 k-points): 7 s on 4 vCPUs (Intel Xeon 6975P-C).", "Our DFT code, HSE06 single point with band energies (12 atoms, 25 k-points, bands at 5 k-points): 49 s on 16 vCPUs (AMD EPYC).", "Our DFT code, r²SCAN single point with band energies (12 atoms, 147 k-points, bands at 4 k-points): 11 s on 4 vCPUs (AMD EPYC).", "Our DFT code, r²SCAN DFPT Γ-point phonons, permittivity and Born charges with their ground state (12 atoms, 64 k-points, further k-points of its own for the field's response): 58 s on 4 vCPUs (AMD EPYC).", "pydefect, finite-size charge corrections, 14 runs: 2 to 7 s each on 4 vCPUs, summing to 43 s.", "Its runs, timed or not, include those on the perfect crystal, and the semilocal search for the defect's structures."]}}